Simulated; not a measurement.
{"formula": "FeBe12", "space_group": "I4/mmm", "property": "magnetic ground state among collinear orders", "method": {"name": "r²SCAN", "program": "dft", "known_error": "On metals of V to Ni other than oxides and halides in our tests, it told rightly whether a magnet has a net moment or is an antiferromagnet in 82 of 96, made strong magnets' net moments 14% too large on average, and gave moments to 13 of 22 that have no magnetic order. Its competing phases and elements may have used one too. Put on one zero, their energies agreed within 0.13 meV per atom in nine of ten, but about one magnetic run in fifty ended in another state."}, "notes": ["The moments are spins alone, and a site's is that within a sphere whose radius is about 0.4 of its atom's shortest bond.", "r²SCAN puts the magnetic metals Cr, Fe and Co too low in energy beside many of their compounds, so one that has been made can seem unstable, most of all where that element is among its competing phases.", "r²SCAN can give a metal moments that are too large, or that the real one lacks, and can choose the wrong order."], "caution": "Some of these results are doubtful; see the notes after them.", "structure": {"cell": {"a": 7.181, "c": 4.101}, "sites": [["Fe", "2a", 0, 0, 0], ["Be", "8f", 0.25, 0.25, 0.25], ["Be", "8i", 0.3457, 0, 0], ["Be", "8j", 0.2877, 0.5, 0]], "relaxed_in": "r²SCAN", "starting_structure": "a calculated one from the Materials Project"}, "values": {"magnetic_order": "antiferromagnetic", "kind_of_order_is_decided_in_this_method": true, "net_moment_μB_per_formula_unit": 0.0, "site_moments_μB": {"Fe": [2.2, -2.2]}, "list_of_orders": [{"order": "the ground state's order (spins opposed in all of the Fe–Fe pairs at 4.12 Å, half at 5.47 Å and all at 7.16 Å)", "energy_meV_per_magnetic_atom": -88}, {"order": "spins opposed in all of the Fe–Fe pairs at 4.12 Å, half at 5.47 Å and half at 7.16 Å", "energy_meV_per_magnetic_atom": -67}, {"order": "spins opposed in none of the Fe–Fe pairs at 4.12 Å, all at 5.47 Å and none at 7.16 Å", "energy_meV_per_magnetic_atom": -56}, {"order": "spins opposed in none of the Fe–Fe pairs at 4.12 Å, half at 5.47 Å and all at 7.16 Å", "energy_meV_per_magnetic_atom": -33}, {"order": "parallel spins", "energy_meV_per_magnetic_atom": 0}]}, "ground_state": {"method": "r²SCAN", "program": "dft", "energy_above_hull_meV_per_atom": 45}, "notes_on_the_results": {"notes": ["By their coarse meshes of k-points, the list's energies can be several meV off.", "Spins are opposed in all of the Fe–Fe pairs at 4.10 Å and in half at 5.48 Å. The spins form (111) layers 1.6 Å apart, two up and two down.", "This is the lowest state found from ten collinear starts. The list's distances and energies, per Fe, are from rougher runs with fewer k-points, on the structure relaxed from parallel spins. With the two compared states relaxed and with the full k-points, this state lies 82 meV per Fe below parallel spins. The list leaves out the state without moments, which lies at +134.", "By our own fit to the orders' energies, the couplings compete. So a non-collinear order, which this search leaves out, may be lower."]}}